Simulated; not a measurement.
{"formula": "La7GaBi2N2", "space_group": "I4/mmm", "property": "surface energy and work function", "of": {"face": "(1 0 3)", "terminations": ["La, with N at 1.20 Å, La at 1.35 Å, Bi at 2.31 Å, La at 2.50 Å and La at 3.54 Å beneath it as cut", "Bi, with La at 1.23 Å, La at 2.07 Å, Ga at 2.38 Å and N at 3.26 Å beneath it as cut"]}, "method": {"name": "r²SCAN+rVV10 on a slab", "program": "dft", "known_error": "In our r²SCAN tests, work functions were 0.2 eV too low on average and up to 0.7 (37 faces of 16 crystals), and five elements' mean surface energies within 21% of measurement; compounds' are untested."}, "notes": ["The surface stress is rough: in our test on one face of a metal, it went from 0.8 to 1.9 N/m with the mesh and the thickness.", "The cut isn't flat, but goes round some atoms.", "The cut breaks 11.7 La–Bi (3.41 to 3.55 Å), 10.4 La–La (3.44 to 3.73 Å), 5.2 La–Ga (3.44 to 3.55 Å) and 2.6 La–N (2.53 Å) bonds per nm², for the two new faces together.", "The slab's two sides differ, so its energy and stress are their means, and any pair of numbers is in the order of the terminations.", "The slab is bare and stoichiometric. A learned potential (PET-OMat) chose its cut and starting positions, from which r²SCAN+rVV10 relaxed it, with its middle held. A reconstruction may have been missed, and no other thickness was tried.", "The values leave out spin–orbit coupling."], "caution": "Some of these results are doubtful; see the notes after them.", "structure": {"cell": {"a": 5.013, "c": 26.811}, "sites": [["La", "2a", 0, 0, 0], ["La", "4e", 0, 0, 0.1909], ["La", "8g", 0, 0.5, 0.0881], ["Ga", "2b", 0, 0, 0.5], ["Bi", "4e", 0, 0, 0.3182], ["N", "4e", 0, 0, 0.0998]], "relaxed_in": "r²SCAN+rVV10", "starting_structure": "a calculated one from the Alexandria database", "slab": {"atoms": 36, "thickness_A": 13.1, "surface_cell": {"a": 5.01, "b": 15.57, "gamma": 99.3}}}, "values": {"mean_surface_energy_J_per_m2": 1.06, "work_function_eV": [2.63, 3.24], "mean_tensile_surface_stress_averaged_over_directions_N_per_m": 1.0, "outer_atoms_move_out_from_slab_middle_A": [{"La": -0.31}, {"Bi": -0.27}]}, "ground_state": {"method": "r²SCAN+rVV10", "program": "dft", "energy_above_hull_meV_per_atom": 19, "magnetic_order": "none"}, "notes_on_the_results": {"notes": ["Another cut of this face gives 1.11 J/m².", "Another cut of this face, which the learned potential puts about as low or lower, wasn't calculated to the end or failed a check."]}, "run_times": {"this_property": ["The learned potential PET-OMat, first guess at the structure, which DFT may not use (12 atoms): 12 s on 4 vCPUs (AMD EPYC).", "The learned potential PET-OMat, screening and relaxations of candidate slabs, 4 runs: from 67 s (at most 96 atoms, 1 face) to 5.0 min (at most 96 atoms, 13 faces) on 16 vCPUs, summing to 10 min.", "r²SCAN+rVV10 relaxation in a fixed cell, 6 runs (cell with vacuum): from 16 s (12 atoms, 64 k-points, 4 steps) to 6.9 min (72 atoms, 12 k-points, 7 steps) on 16 vCPUs, summing to 25 min.", "r²SCAN+rVV10 single point (12 atoms, 121 k-points, cell with vacuum): 40 s on 4 vCPUs (Intel Xeon).", "r²SCAN+rVV10 single point, 10 runs: from 21 s (12 atoms, 605 k-points) to 9.6 min (72 atoms, 24 k-points, cell with vacuum) on 16 vCPUs, summing to 38 min.", "Together these used 20 vCPU-hours.", "These runs were for 6 cuts of its faces together."]}}